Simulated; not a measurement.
{"material": "MnAlGe on GaN(000-1)", "family": "contacts to nitride semiconductors", "design": {"semiconductor": "GaN", "face": "(000-1)", "contact": "MnAlGe"}, "method": "Our DFT code. The contact is strained by up to 7% to fit the semiconductor's face, in up to eight orientations. For each, the learned potential PET-MAD searches where the two crystals end and how their outer atoms lie. Cells are ranked by its interface energy plus its energy for straining 1 nm of the contact. The lowest four, of those within 0.4 J/m² of the lowest, are relaxed in r²SCAN with PAW at 480 eV. Each alternates semiconductor and contact, with no vacuum and two interfaces, which are searched separately. Unless the face is polar, its barrier is the mean of the two. The electrostatic potential in the semiconductor's middle places the bulk's HSE06 band edges against r²SCAN's Fermi level, and the result is the mean over the cells. A cell's k-mesh is shifted to leave out the zone's centre and its other high-symmetry points, so that r²SCAN's narrow gap holds the Fermi level back less. VASP supplied the edges' small steps from the k-mesh to the true extrema, and the valence edge's rise by spin–orbit coupling.", "check_against_measurements": {"summary": "This method failed its comparison with measurements on such contacts. Against published electron barriers of 13 contacts on GaN and AlN, it was 1.16 eV off (root mean square), though studies of n-type and p-type layers differ by more than that among themselves. Within one study, the difference between two contacts was 1.00 eV off, which is worse than the 0.42 eV of predicting none. AlGaN₂, BN, most compounds and interface energies are unchecked. That comparison came before the search was made to favour stoichiometric faces, and a rerun of most of its cases was still worse than predicting none. The calculated gaps of GaN and AlN are 3.15 and 5.61 eV, against a measured 3.43 (Liu et al., MRS Proceedings) and 6.02 (Physical Review B 82, 075208, 2010). So these values are this method's, and aren't known to be a real contact's.", "properties": {}}, "no_result": "1 of its 1 cells gave no result, as their electrons didn't reach self-consistency, their distances or energies were impossible, or their runs were lost.", "run_times": ["structure search with the learned potential PET-MAD, 2 runs (102 to 134 atoms): 428 to 519 s each on 16 vCPUs (AMD EPYC, Intel Xeon)."]}